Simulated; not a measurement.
{"formula": "CaLaAgTe3", "space_group": "P2_1/m", "property": "point defect", "of": {"defect": "Te vacancy", "site": ["Te", "2e", 0.7459, 0.25, 0.9963]}, "method": {"name": "HSE06 supercell at one k-point, with the atoms held where r²SCAN+rVV10 left them after a search in PBEsol, and corrected for its size", "program": "VASP 6.6.1, with our DFT code for the band gap and the permittivities, and pydefect 0.10.1 for the correction", "known_error": "Seven anion vacancies' levels were 0.5 eV from measured ones on average."}, "notes": ["The remaining notes are on the crystal's structure and ground state.", "r²SCAN+rVV10 puts Cu's and Ag's filled d levels too high, so such a compound's gap is typically 0.6 to 1.1 eV too narrow, and can close.", "With spin–orbit coupling a gap in r²SCAN+rVV10 is usually too narrow, so it needn't be nearer the real one than the gap without."], "caution": "Some of these results are doubtful; see the notes after them.", "structure": {"cell": {"a": 8.944, "b": 4.37, "c": 9.805, "beta": 102.97}, "sites": [["Ag", "2e", 0.0803, 0.25, 0.0794], ["Ca", "2e", 0.6685, 0.25, 0.6651], ["La", "2e", 0.1865, 0.25, 0.7419], ["Te", "2e", 0.0867, 0.25, 0.3697], ["Te", "2e", 0.5815, 0.25, 0.3374], ["Te", "2e", 0.7459, 0.25, 0.9963]], "relaxed_in": "r²SCAN+rVV10", "starting_structure": "a calculated one from the Alexandria database"}, "values": {"host_band_gap_eV": 1.25, "stable_charges": [2, 1, 0], "further_charges_may_be_stable": true, "transition_levels": [{"charges": "+2/+1", "above_valence_band_eV": 0.6, "below_conduction_band_eV": 0.65}, {"charges": "+1/0", "above_valence_band_eV": 0.68, "below_conduction_band_eV": 0.57}]}, "ground_state": {"method": "r²SCAN+rVV10", "program": "our DFT code", "energy_above_hull_meV_per_atom": 21, "magnetic_order": "none"}, "notes_on_the_results": {"notes": ["Charges from +2 to 0 were calculated, in a supercell of 48 atoms whose images lie 11.7 Å apart. There, at one mean-value k-point, away from Γ, VASP relaxed eight defect structures with PBEsol, and then, with r²SCAN+rVV10, the best at each charge that the defect held. A relaxation stops, often at its first step in the second functional, once it is predicted to gain under 4 meV more in the first or 8 meV in the second, and that gain is counted. One that runs out of steps may have up to 50 meV left. The size correction (after Kumagai and Oba) uses a static permittivity of 12.6 to 17.5 by axis. Of three sites it is on the one that is lowest at a charge of +2, by 0.02 and 0.29 eV in PBEsol. Its other charges were started only there, and on another site its levels may differ.", "VASP then ran HSE06 on three of the defect's structures and on the perfect cell, with the atoms held. Those are the states that were stable in r²SCAN or might become so, and the hybrid hasn't tested any other charge. The valence-band top is the perfect cell's highest level, moved by r²SCAN's step from its k-point to the true top, and the gap of 1.3 eV is HSE06's by our DFT code. These values leave out spin–orbit coupling, which narrows the ground state's gap by 0.20 eV.", "As the Fermi level rises through the gap, the defect's charge goes from +2 to +1, then 0. (+2/+1) lies 0.60 eV above the valence-band top and 0.65 eV below the conduction-band bottom. (+1/0) lies 0.68 eV above the valence-band top and 0.57 eV below the conduction-band bottom. No negative state was found to be stable in the gap.", "Counting from the valence-band top, the study from r²SCAN+rVV10's energies, in the same gap, has (+2/+1) at 0.46 eV; (+1/0) at 0.54 eV.", "At a charge of +2, its 3 nearest Ag (at first 2.87 to 2.92 Å away) move about 0.2 Å outwards, its nearest Ca (at first 3.16 Å away) moves about 0.2 Å outwards, and its 2 nearest La (at first 3.32 Å away) move about 0.3 Å outwards. At a charge of +1, with one unpaired electron and 66% of the atoms' spin on three Ag, two Te and two La, its 3 nearest Ag (at first 2.87 to 2.92 Å away) move by up to 0.1 Å outwards and 0.2 Å inwards, its nearest Ca (at first 3.16 Å away) moves about 0.05 Å outwards, and its 2 nearest La (at first 3.32 Å away) move about 0.15 Å outwards. At a charge of 0, its 3 nearest Ag (at first 2.87 to 2.92 Å away) move about 0.2 Å inwards, its nearest Ca (at first 3.16 Å away) moves about 0.1 Å inwards, and its 2 nearest La (at first 3.32 Å away) move about 0.05 Å outwards.", "Much of the conduction-band bottom lies on La, whose 4f levels r²SCAN+rVV10 misplaces, so the defect's levels are less sure than usual. No run was made at a negative charge, since the search stops where PBEsol shows no level of the defect's own for more electrons, so such a state isn't ruled out.", "The charge +1 is stable by only 0.04 eV, which is within this method's error, so it may not be stable at all."]}, "run_times": {"this_property": ["Our DFT code, r²SCAN single point, 2 runs (12 atoms): 14 s (24 k-points) and 23 s (100 k-points) on 4 vCPUs (AMD EPYC).", "Our DFT code, r²SCAN single point with band energies, 2 runs (12 atoms, 72 k-points): 11 s (bands at 33 k-points) and 19 s (bands at 124 k-points) on 16 vCPUs (AMD EPYC).", "Our DFT code, r²SCAN single point with band energies, 2 runs (12 atoms): 15 s (48 k-points, bands at 4 k-points) and 20 s (72 k-points, bands at 22 k-points) on 4 vCPUs.", "Our DFT code, HSE06 single point with band energies (12 atoms, 48 k-points, bands at 3 k-points): 2.3 min on 32 vCPUs (Intel Xeon).", "Our DFT code, HSE06 single point (12 atoms, 48 k-points): 97 s on 32 vCPUs (Intel Xeon).", "Our DFT code, r²SCAN DFPT Γ-point phonons, permittivity and Born charges with their ground state (12 atoms, 72 k-points, further k-points of its own for the field's response): 1.9 min on 16 vCPUs (AMD EPYC).", "pydefect, finite-size charge corrections, 10 runs: 2 to 4 s each on 4 vCPUs, summing to 26 s.", "Its runs, timed or not, include those on the perfect crystal, and the semilocal search for the defect's structures."]}}